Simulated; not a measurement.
{"material": "HfC on ZnTe(001)", "family": "semiconductors under one contact", "design": {"semiconductor": "ZnTe", "face": "(001)", "contact": "HfC"}, "name": "HfC on ZnTe(001)", "semiconductor": "ZnTe", "semiconductor_face": "(001)", "contact": "HfC", "contact_structure": "rock salt", "contact_space_group": "Fm-3m", "spin": "none, so any magnetic order is left out", "terminating_element": null, "segregated_element": null, "method": "Periodic cells of alternating semiconductor and contact, each with two interfaces and its own orientation of the contact, which takes the strain. The learned potential PET-MAD chose each cell's endings and arrangement. Our DFT code then relaxed all but the semiconductor's middle in r²SCAN (PAW, 480 eV). A barrier joins r²SCAN's Fermi level to the bulk's HSE06 band edges through the electrostatic potential in that middle, with spin–orbit coupling in the valence edge. It and the interface energy are means of the cell's two interfaces. The interface energy is against the bulk semiconductor and the strained contact, whose strain energy is the learned potential's, at the chemical potentials given, which are in the middle of any range that is left free, and against the pure element for any added atoms. That with no reservoir has each cell at the potentials that favour it least, of those that the two crystals allow. A relaxation has settled once its forces are under 0.12 eV/Å and the next step promises under 0.03 eV, or once they are under 0.35 eV/Å and two steps have gained under 0.03 eV.", "check_against_measurements": {"summary": "The calculated electron barriers were compared with 84 published values, for cleanly laid metals and a few silicides on 16 semiconductors, and their difference between two semiconductors under one contact was 0.42 eV off (root mean square), or 0.38 eV without two partly finished cases. Diamond, SiC, GaN and ZnO were then set aside, as their barriers had been 0.6 to 1.2 eV off in separate checks of changing the contact, and on the other eleven it was 0.30 eV off, against 0.58 eV for predicting none, with barriers that were 0.16 eV too low on average, and nearly 0.4 eV on ZnS, ZnTe and CdTe. The difference between two contacts on one III–V crystal was worse than predicting none, and so was that between two nitrides or other such compounds on Si or Ge. On Ge, counting a later comparison, six of the seven contacts that were calculated under 0.35 eV measure 0.49 to 0.60. The ordered alloys, InAs, GaSb, AlSb, AlP, BP, BAs, BeTe, CdSe, the polar faces of CdS, compound contacts on any of these but Si and Ge, hole barriers, interface energies and the effect of changing the face are unchecked.", "properties": {"electron barrier": {"bar": "missed, with an error in a change of 0.42 eV, against a bar of 0.40 and 1.50 for predicting no change, once two partly finished cases are counted", "least_change_taken_as_resolved": "0.45 eV"}}, "failed": {"a barrier's change between two contacts on one III–V crystal": "an error in a change of 0.22 eV, against a bar of 0.40 and 0.17 for predicting no change", "a barrier's change between two nitrides or other such compounds on Si or Ge": "an error in a change of 0.36 eV, against a bar of 0.40 and 0.26 for predicting no change"}}, "notes": ["with one cell, the barrier is that of the arrangement found, and another search could give a different one", "every interface is clean and at 0 K; the search lets the outer 3 to 4 Å of each crystal mix, which for a reactive metal can take up most or all of the contact, as that may be only 11 Å thick", "the search is short and can miss the lowest arrangement, and the barriers have no image lowering or band bending", "the k-mesh is shifted to leave out the zone's centre, so states at a band's very edge aren't sampled; a negative barrier means that the Fermi level lies in the band, and its size is rough", "VASP supplied the band edges' small steps from the k-mesh to the true extrema, and the spin–orbit shift"], "caution": "Some of these results are doubtful; see the notes after them.", "electron_barrier_eV": 0.75, "hole_barrier_eV": 1.2, "hse06_band_gap_eV": 1.96, "interface_energy_J_per_m2": 0.85, "interface_energy_with_no_reservoir_J_per_m2": 2.2, "values_are": "means over the cells", "cells_without_a_result": 0, "barrier_standard_error_eV": 0.14, "barrier_standard_error_is": "from the 0.14 eV by which such a contact's cells usually scatter", "chemical_potentials_against_the_elements_eV": {"Zn": -0.57, "Te": -0.57, "Hf": -1.14, "C": -1.14}, "cells": [{"contact_face": "(111)", "contact_strains_percent": [3.6, -3.2], "area_angstrom2": 112.2, "formula": "C60Hf72Te57Zn48", "electron_barrier_eV": 0.75, "hole_barrier_eV": 1.2, "interface_energy_J_per_m2": 0.85, "rough_electron_barriers_at_the_semiconductors_upper_and_lower_faces_from_the_field_in_its_middle_eV": [0.62, 0.89], "k_mesh": [4, 2, 1], "largest_force_eV_per_angstrom": 0.095, "relaxation_settled": true, "thickest_mixed_layer_angstrom": 0.0, "contact_atoms": 132, "contact_atoms_over_3.6_angstrom_from_the_semiconductors": 106, "structure_from_the_learned_potential": {"lattice_angstrom": [[4.324, 8.647, 0.0], [-8.647, 8.647, 0.0], [-5.426, 0.138, 42.541]], "species": ["Hf", "Hf", "Hf", "Hf", "Hf", "Hf", "Hf", "Hf", "Hf", "Hf", "Hf", "Hf", "C", "C", "C", "C", "C", "C", "C", "C", "C", "C", "C", "C", "Hf", "Hf", "Hf", "Hf", "Hf", "Hf", "Hf", "Hf", "Hf", "Hf", "Hf", "Hf", "Te", "Te", "Te", "Zn", "Te", "Te", "Zn", "Te", "Te", "Zn", "Zn", "Zn", "Zn", "Te", "Te", "Te", "Te", "Te", "Te", "Zn", "Zn", "Zn", "Zn", "Zn", "Zn", "Te", "Te", "Te", "Te", "Te", "Te", "Zn", "Zn", "Zn", "Zn", "Zn", "Zn", "Te", "Te", "Te", "Te", "Te", "Te", "Zn", "Zn", "Zn", "Zn", "Zn", "Zn", "Te", "Te", "Te", "Te", "Te", "Te", "Zn", "Zn", "Zn", "Zn", "Zn", "Zn", "Te", "Te", "Te", "Te", "Te", "Te", "Zn", "Zn", "Zn", "Zn", "Zn", "Zn", "Te", "Te", "Te", "Te", "Te", "Te", "Zn", "Zn", "Zn", "Zn", "Zn", "Zn", "Te", "Te", "Te", "Te", "Te", "Te", "Zn", "Zn", "Zn", "Zn", "Zn", "Te", "Te", "Te", "Te", "Zn", "Te", "Te", "Te", "Te", "Hf", "Hf", "Hf", "Hf", "Hf", "Hf", "Hf", "Hf", "Hf", "Hf", "Hf", "Hf", "C", "C", "C", "C", "C", "C", "C", "C", "C", "C", "C", "C", "Hf", "Hf", "Hf", "Hf", "Hf", "Hf", "Hf", "Hf", "Hf", "Hf", "Hf", "Hf", "C", "C", "C", "C", "C", "C", "C", "C", "C", "C", "C", "C", "Hf", "Hf", "Hf", "Hf", "Hf", "Hf", "Hf", "Hf", "Hf", "Hf", "Hf", "Hf", "C", "C", "C", "C", "C", "C", "C", "C", "C", "C", "C", "C", "Hf", "Hf", "Hf", "Hf", "Hf", "Hf", "Hf", "Hf", "Hf", "Hf", "Hf", "Hf", "C", "C", "C", "C", "C", "C", "C", "C", "C", "C", "C", "C"], "cartesian_positions_angstrom": [[0.503, 4.385, -17.932], [1.94, 7.288, -17.926], [-4.914, 13.027, -17.911], [-3.46, 15.925, -17.914], [-2.753, 4.405, -17.905], [-1.31, 7.288, -17.901], [-1.667, 13.047, -17.9], [-6.347, 10.153, -17.895], [-0.944, 1.514, -17.907], [-4.546, 7.272, -17.88], [-3.113, 10.16, -17.881], [0.127, 10.175, -17.889], [2.059, 5.314, -16.535], [0.611, 2.478, -16.509], [-1.171, 5.357, -16.48], [-4.804, 11.101, -16.449], [-3.368, 13.985, -16.459], [-4.437, 5.366, -16.447], [0.267, 8.275, -16.438], [-1.562, 11.121, -16.418], [-6.232, 8.23, -16.426], [3.465, 8.262, -16.443], [-2.637, 2.464, -16.424], [-2.988, 8.237, -16.399], [0.421, 6.322, -15.374], [-5.031, 14.977, -15.375], [-1.036, 3.469, -15.36], [-3.223, 12.096, -15.319], [-7.909, 9.201, -15.311], [-6.484, 12.064, -15.268], [-1.373, 9.204, -15.273], [0.007, 12.139, -15.277], [-6.124, 6.316, -15.272], [-4.644, 9.168, -15.264], [-2.826, 6.298, -15.264], [1.816, 9.26, -15.277], [2.041, 5.42, -13.204], [-0.995, 7.231, -13.154], [-3.639, 15.964, -13.141], [-2.548, 4.211, -13.034], [-4.495, 7.103, -12.993], [0.081, 2.252, -13.031], [-1.826, 13.285, -12.997], [0.145, 10.438, -12.959], [-4.251, 10.854, -12.902], [-2.074, 10.68, -11.266], [-6.458, 10.72, -11.248], [-2.524, 6.639, -11.036], [2.208, 6.408, -10.778], [-2.109, 13.068, -10.207], [-2.202, 4.242, -10.205], [2.192, 8.793, -10.055], [-6.465, 8.505, -9.959], [-6.471, 12.784, -9.643], [-2.199, 8.72, -9.628], [-0.004, 12.981, -8.555], [-8.633, 8.651, -8.488], [-4.155, 12.983, -8.385], [0.176, 8.657, -8.365], [-0.136, 4.302, -8.368], [-4.505, 8.697, -8.281], [-0.036, 2.134, -6.886], [-0.008, 6.479, -6.887], [0.009, 10.864, -6.918], [-4.328, 6.444, -6.906], [-4.302, 10.855, -6.828], [-4.303, 15.152, -6.906], [-6.486, 6.486, -5.35], [-6.486, 10.809, -5.35], [2.162, 6.486, -5.35], [-2.162, 2.162, -5.35], [-2.162, 6.486, -5.35], [-2.162, 10.809, -5.35], [-6.486, 8.647, -3.822], [-6.486, 12.971, -3.822], [2.162, 8.647, -3.822], [-2.162, 4.324, -3.822], [-2.162, 8.647, -3.822], [-2.162, 12.971, -3.822], [-4.324, 4.324, -2.293], [-4.324, 8.647, -2.293], [-4.324, 12.971, -2.293], [4.324, 8.647, -2.293], [0.0, 4.324, -2.293], [0.0, 8.647, -2.293], [-4.324, 6.486, -0.764], [-4.324, 10.809, -0.764], [-4.324, 15.133, -0.764], [0.0, 2.162, -0.764], [0.0, 6.486, -0.764], [0.0, 10.809, -0.764], [-2.162, 2.162, 0.764], [-2.162, 6.486, 0.764], [-2.162, 10.809, 0.764], [-6.486, 6.486, 0.764], [-6.486, 10.809, 0.764], [2.162, 6.486, 0.764], [-2.162, 4.324, 2.293], [-2.162, 8.647, 2.293], [-2.162, 12.971, 2.293], [-6.486, 8.647, 2.293], [-6.486, 12.971, 2.293], [2.162, 8.647, 2.293], [4.324, 8.647, 3.822], [0.0, 4.324, 3.822], [0.0, 8.647, 3.822], [0.0, 12.971, 3.822], [-4.324, 8.647, 3.822], [-4.324, 12.971, 3.822], [0.0, 2.162, 5.35], [0.0, 6.486, 5.35], [0.0, 10.809, 5.35], [-4.324, 6.486, 5.35], [-4.324, 10.809, 5.35], [-4.324, 15.133, 5.35], [-6.488, 6.47, 6.794], [-6.478, 10.84, 6.85], [2.163, 6.382, 6.822], [2.17, 10.999, 6.928], [-2.148, 6.437, 6.952], [-2.173, 10.743, 6.795], [-2.05, 12.92, 8.277], [2.07, 8.675, 8.259], [2.024, 4.291, 8.391], [-6.55, 8.569, 8.402], [-2.245, 8.684, 8.475], [-2.002, 4.413, 8.721], [-4.336, 12.926, 9.418], [4.187, 8.616, 9.733], [-4.327, 4.309, 9.9], [0.015, 8.854, 9.853], [-4.419, 8.298, 9.93], [0.394, 10.884, 11.589], [-4.775, 6.281, 11.708], [-0.074, 1.671, 11.817], [2.893, 7.335, 11.833], [-1.747, 4.511, 11.804], [1.349, 4.488, 11.884], [-0.856, 7.358, 11.883], [-5.052, 9.963, 11.904], [-3.612, 13.071, 11.952], [1.185, 8.297, 14.033], [-1.709, 2.582, 14.032], [-5.59, 14.075, 14.042], [-7.05, 11.182, 14.048], [-0.237, 5.429, 14.076], [-4.214, 16.997, 14.096], [-2.326, 14.122, 14.131], [-3.816, 11.216, 14.137], [-3.439, 5.435, 14.13], [-5.253, 8.29, 14.151], [-0.625, 11.213, 14.173], [-2.065, 8.343, 14.18], [2.779, 9.291, 15.192], [1.357, 6.425, 15.202], [-0.096, 3.502, 15.207], [-4.024, 15.067, 15.218], [-5.478, 12.168, 15.219], [-6.922, 9.286, 15.23], [-0.454, 9.29, 15.24], [-3.349, 3.521, 15.254], [-2.252, 12.213, 15.284], [-1.896, 6.43, 15.274], [-3.717, 9.298, 15.305], [-5.09, 6.398, 15.322], [1.471, 4.488, 16.667], [2.908, 7.368, 16.674], [0.024, 1.613, 16.673], [1.116, 10.246, 16.684], [-0.326, 7.367, 16.696], [-3.935, 13.149, 16.705], [-1.764, 4.48, 16.7], [-5.384, 10.255, 16.712], [-6.822, 7.376, 16.716], [-0.686, 13.143, 16.727], [-3.572, 7.365, 16.741], [-2.147, 10.263, 16.743], [-5.24, 8.346, 17.992], [-3.422, 5.454, 17.993], [-1.629, 2.573, 17.963], [-4.158, 16.991, 17.966], [-2.357, 14.112, 17.988], [-0.547, 11.219, 17.984], [1.257, 8.34, 17.963], [-5.601, 14.111, 17.962], [-3.798, 11.23, 17.985], [-1.984, 8.346, 17.989], [-0.184, 5.456, 17.965], [-7.044, 11.23, 17.964], [-4.033, 15.076, 19.341], [-2.23, 12.195, 19.352], [-0.417, 9.308, 19.34], [1.382, 6.424, 19.333], [-5.474, 12.195, 19.337], [-3.672, 9.31, 19.356], [-1.857, 6.424, 19.345], [-0.06, 3.543, 19.331], [-6.916, 9.312, 19.341], [-5.112, 6.428, 19.356], [-3.301, 3.539, 19.341], [2.824, 9.306, 19.331], [-6.78, 7.395, 20.672], [-0.65, 13.157, 20.67], [1.157, 10.271, 20.667], [2.953, 7.393, 20.668], [-3.899, 13.16, 20.669], [-2.091, 10.275, 20.671], [-0.283, 7.391, 20.668], [1.512, 4.512, 20.665], [-5.34, 10.278, 20.669], [-3.532, 7.393, 20.672], [-1.725, 4.508, 20.667], [0.07, 1.627, 20.666], [-5.56, 14.131, 21.998], [-3.763, 11.247, 22.001], [-1.951, 8.362, 21.994], [-0.152, 5.48, 21.997], [-7.003, 11.247, 22.001], [-5.204, 8.367, 22.002], [-3.393, 5.482, 21.99], [-1.591, 2.594, 21.996], [-4.12, 17.013, 22.005], [-2.319, 14.131, 22.0], [-0.512, 11.242, 21.991], [1.293, 8.363, 21.999], [-3.993, 15.093, 23.37], [-2.2, 12.207, 23.351], [-0.389, 9.321, 23.36], [1.414, 6.444, 23.368], [-5.437, 12.212, 23.366], [-3.638, 9.331, 23.361], [-1.826, 6.445, 23.353], [-0.022, 3.553, 23.361], [-6.878, 9.331, 23.372], [-5.076, 6.452, 23.352], [-3.267, 3.55, 23.345], [2.858, 9.32, 23.369]]}, "structure_relaxed_in_r2scan": {"lattice_angstrom": [[4.324, 8.647, 0.0], [-8.647, 8.647, 0.0], [-5.444, 0.136, 42.547]], "species": ["Hf", "Hf", "Hf", "Hf", "Hf", "Hf", "Hf", "Hf", "Hf", "Hf", "Hf", "Hf", "C", "C", "C", "C", "C", "C", "C", "C", "C", "C", "C", "C", "Hf", "Hf", "Hf", "Hf", "Hf", "Hf", "Hf", "Hf", "Hf", "Hf", "Hf", "Hf", "Te", "Te", "Te", "Zn", "Te", "Te", "Zn", "Te", "Te", "Zn", "Zn", "Zn", "Zn", "Te", "Te", "Te", "Te", "Te", "Te", "Zn", "Zn", "Zn", "Zn", "Zn", "Zn", "Te", "Te", "Te", "Te", "Te", "Te", "Zn", "Zn", "Zn", "Zn", "Zn", "Zn", "Te", "Te", "Te", "Te", "Te", "Te", "Zn", "Zn", "Zn", "Zn", "Zn", "Zn", "Te", "Te", "Te", "Te", "Te", "Te", "Zn", "Zn", "Zn", "Zn", "Zn", "Zn", "Te", "Te", "Te", "Te", "Te", "Te", "Zn", "Zn", "Zn", "Zn", "Zn", "Zn", "Te", "Te", "Te", "Te", "Te", "Te", "Zn", "Zn", "Zn", "Zn", "Zn", "Zn", "Te", "Te", "Te", "Te", "Te", "Te", "Zn", "Zn", "Zn", "Zn", "Zn", "Te", "Te", "Te", "Te", "Zn", "Te", "Te", "Te", "Te", "Hf", "Hf", "Hf", "Hf", "Hf", "Hf", "Hf", "Hf", "Hf", "Hf", "Hf", "Hf", "C", "C", "C", "C", "C", "C", "C", "C", "C", "C", "C", "C", "Hf", "Hf", "Hf", "Hf", "Hf", "Hf", "Hf", "Hf", "Hf", "Hf", "Hf", "Hf", "C", "C", "C", "C", "C", "C", "C", "C", "C", "C", "C", "C", "Hf", "Hf", "Hf", "Hf", "Hf", "Hf", "Hf", "Hf", "Hf", "Hf", "Hf", "Hf", "C", "C", "C", "C", "C", "C", "C", "C", "C", "C", "C", "C", "Hf", "Hf", "Hf", "Hf", "Hf", "Hf", "Hf", "Hf", "Hf", "Hf", "Hf", "Hf", "C", "C", "C", "C", "C", "C", "C", "C", "C", "C", "C", "C"], "cartesian_positions_angstrom": [[0.515, 4.375, -17.937], [1.937, 7.272, -17.939], [-4.923, 13.026, -17.916], [-3.466, 15.924, -17.918], [-2.759, 4.421, -17.927], [-1.303, 7.278, -17.906], [-1.662, 13.052, -17.923], [-6.355, 10.154, -17.895], [-0.931, 1.504, -17.932], [-4.551, 7.274, -17.893], [-3.115, 10.15, -17.91], [0.131, 10.155, -17.913], [2.05, 5.302, -16.52], [0.606, 2.48, -16.525], [-1.194, 5.354, -16.484], [-4.798, 11.11, -16.469], [-3.362, 13.986, -16.463], [-4.44, 5.358, -16.428], [0.252, 8.265, -16.441], [-1.573, 11.141, -16.418], [-6.236, 8.213, -16.466], [3.484, 8.256, -16.438], [-2.634, 2.455, -16.395], [-3.014, 8.244, -16.388], [0.416, 6.303, -15.376], [-5.039, 14.954, -15.369], [-1.013, 3.46, -15.387], [-3.237, 12.091, -15.347], [-7.892, 9.21, -15.317], [-6.48, 12.033, -15.228], [-1.383, 9.209, -15.273], [0.003, 12.109, -15.286], [-6.137, 6.34, -15.282], [-4.678, 9.191, -15.288], [-2.827, 6.314, -15.266], [1.809, 9.225, -15.296], [2.05, 5.412, -13.189], [-0.976, 7.268, -13.148], [-3.653, 15.984, -13.13], [-2.538, 4.256, -13.083], [-4.512, 7.044, -12.962], [0.038, 2.25, -13.045], [-1.881, 13.298, -13.02], [0.173, 10.486, -12.938], [-4.207, 10.825, -12.913], [-2.058, 10.673, -11.275], [-6.439, 10.751, -11.299], [-2.53, 6.642, -11.06], [2.216, 6.408, -10.782], [-2.118, 13.064, -10.19], [-2.192, 4.247, -10.189], [2.193, 8.794, -10.023], [-6.473, 8.531, -9.954], [-6.467, 12.792, -9.621], [-2.196, 8.714, -9.612], [-0.001, 12.986, -8.572], [-8.63, 8.66, -8.48], [-4.147, 12.975, -8.384], [0.175, 8.651, -8.357], [-0.144, 4.311, -8.374], [-4.51, 8.701, -8.287], [-0.036, 2.142, -6.869], [-0.008, 6.476, -6.868], [0.01, 10.868, -6.906], [-4.329, 6.446, -6.896], [-4.302, 10.854, -6.813], [-4.3, 15.152, -6.89], [-6.486, 6.486, -5.35], [-6.486, 10.809, -5.35], [2.162, 6.486, -5.35], [-2.162, 2.162, -5.35], [-2.162, 6.486, -5.35], [-2.162, 10.809, -5.35], [-6.486, 8.647, -3.822], [-6.486, 12.971, -3.822], [2.162, 8.647, -3.822], [-2.162, 4.324, -3.822], [-2.162, 8.647, -3.822], [-2.162, 12.971, -3.822], [-4.324, 4.324, -2.293], [-4.324, 8.647, -2.293], [-4.324, 12.971, -2.293], [4.324, 8.647, -2.293], [0.0, 4.324, -2.293], [0.0, 8.647, -2.293], [-4.324, 6.486, -0.764], [-4.324, 10.809, -0.764], [-4.324, 15.133, -0.764], [0.0, 2.162, -0.764], [0.0, 6.486, -0.764], [0.0, 10.809, -0.764], [-2.162, 2.162, 0.764], [-2.162, 6.486, 0.764], [-2.162, 10.809, 0.764], [-6.486, 6.486, 0.764], [-6.486, 10.809, 0.764], [2.162, 6.486, 0.764], [-2.162, 4.324, 2.293], [-2.162, 8.647, 2.293], [-2.162, 12.971, 2.293], [-6.486, 8.647, 2.293], [-6.486, 12.971, 2.293], [2.162, 8.647, 2.293], [4.324, 8.647, 3.822], [0.0, 4.324, 3.822], [0.0, 8.647, 3.822], [0.0, 12.971, 3.822], [-4.324, 8.647, 3.822], [-4.324, 12.971, 3.822], [0.0, 2.162, 5.35], [0.0, 6.486, 5.35], [0.0, 10.809, 5.35], [-4.324, 6.486, 5.35], [-4.324, 10.809, 5.35], [-4.324, 15.133, 5.35], [-6.491, 6.491, 6.803], [-6.474, 10.835, 6.868], [2.168, 6.381, 6.836], [2.165, 10.985, 6.935], [-2.148, 6.445, 6.959], [-2.175, 10.733, 6.798], [-2.056, 12.926, 8.229], [2.086, 8.668, 8.266], [2.04, 4.295, 8.399], [-6.514, 8.575, 8.416], [-2.212, 8.688, 8.453], [-2.01, 4.403, 8.632], [-4.308, 12.937, 9.437], [4.22, 8.626, 9.748], [-4.322, 4.286, 9.868], [0.044, 8.874, 9.89], [-4.354, 8.239, 9.97], [0.437, 10.918, 11.58], [-4.683, 6.2, 11.678], [-0.078, 1.659, 11.846], [2.947, 7.321, 11.84], [-1.846, 4.525, 11.881], [1.358, 4.469, 11.924], [-0.837, 7.367, 11.889], [-5.044, 9.912, 11.925], [-3.568, 13.033, 11.942], [1.196, 8.309, 14.051], [-1.719, 2.574, 14.052], [-5.594, 14.076, 14.043], [-7.076, 11.2, 14.066], [-0.222, 5.443, 14.1], [-4.186, 16.985, 14.095], [-2.326, 14.128, 14.138], [-3.799, 11.199, 14.153], [-3.468, 5.456, 14.173], [-5.278, 8.29, 14.183], [-0.642, 11.224, 14.173], [-2.073, 8.388, 14.172], [2.811, 9.286, 15.196], [1.355, 6.435, 15.219], [-0.105, 3.524, 15.227], [-4.02, 15.052, 15.252], [-5.458, 12.161, 15.23], [-6.913, 9.3, 15.262], [-0.454, 9.296, 15.245], [-3.347, 3.524, 15.25], [-2.25, 12.231, 15.296], [-1.903, 6.451, 15.264], [-3.733, 9.298, 15.322], [-5.086, 6.404, 15.326], [1.47, 4.493, 16.695], [2.908, 7.373, 16.688], [0.016, 1.621, 16.687], [1.117, 10.251, 16.713], [-0.314, 7.372, 16.704], [-3.947, 13.155, 16.71], [-1.752, 4.482, 16.721], [-5.394, 10.269, 16.72], [-6.839, 7.385, 16.742], [-0.697, 13.148, 16.757], [-3.575, 7.376, 16.761], [-2.148, 10.264, 16.77], [-5.243, 8.35, 18.0], [-3.427, 5.459, 17.999], [-1.636, 2.578, 17.98], [-4.161, 16.997, 17.982], [-2.359, 14.116, 17.996], [-0.545, 11.221, 17.992], [1.253, 8.348, 17.975], [-5.606, 14.116, 17.973], [-3.796, 11.231, 17.992], [-1.986, 8.352, 17.995], [-0.188, 5.459, 17.978], [-7.049, 11.239, 17.977], [-4.041, 15.076, 19.355], [-2.239, 12.196, 19.368], [-0.422, 9.304, 19.357], [1.375, 6.427, 19.344], [-5.479, 12.195, 19.351], [-3.68, 9.312, 19.37], [-1.862, 6.424, 19.353], [-0.064, 3.543, 19.345], [-6.924, 9.314, 19.355], [-5.119, 6.431, 19.37], [-3.304, 3.542, 19.353], [2.818, 9.307, 19.345], [-6.786, 7.397, 20.676], [-0.66, 13.159, 20.675], [1.146, 10.276, 20.676], [2.948, 7.393, 20.673], [-3.906, 13.162, 20.674], [-2.101, 10.279, 20.676], [-0.293, 7.394, 20.672], [1.504, 4.513, 20.675], [-5.347, 10.28, 20.676], [-3.54, 7.394, 20.674], [-1.737, 4.512, 20.676], [0.062, 1.63, 20.673], [-5.572, 14.132, 21.992], [-3.772, 11.244, 22.003], [-1.964, 8.356, 21.997], [-0.164, 5.476, 21.999], [-7.015, 11.246, 21.997], [-5.216, 8.361, 22.004], [-3.405, 5.474, 21.992], [-1.606, 2.59, 22.002], [-4.132, 17.007, 22.007], [-2.329, 14.128, 22.004], [-0.52, 11.237, 21.992], [1.277, 8.36, 22.007], [-4.009, 15.091, 23.371], [-2.216, 12.204, 23.361], [-0.407, 9.322, 23.355], [1.401, 6.44, 23.369], [-5.452, 12.207, 23.377], [-3.652, 9.327, 23.364], [-1.847, 6.446, 23.355], [-0.039, 3.554, 23.366], [-6.89, 9.333, 23.377], [-5.092, 6.453, 23.355], [-3.282, 3.555, 23.347], [2.846, 9.32, 23.366]]}}], "notes_on_the_results": {"notes": ["in cell 1 the two interfaces together are rich in the semiconductor's anions, as the search could choose among a face's endings and add atoms; a real contact with fewer to draw on could have another barrier", "the search could add or remove atoms at the chemical potentials given, as if from a reservoir, and the interface energy includes what that gained; had the two crystals been their only source, with pure elements left over, the same cells would give 2.20 J/m², or less if those elements reacted in turn", "the calculated gap is 0.2 to 0.4 eV narrower than the measured one"]}, "run_times": ["structure search with the learned potential PET-MAD, 6 runs (74 to 237 atoms): 530 to 1,027 s each on 16 vCPUs (AMD EPYC).", "r²SCAN relaxation in our DFT code (237 atoms): 481 s on 60 vCPUs (AMD EPYC).", "r²SCAN single point in our DFT code (237 atoms): 1,460 s on 60 vCPUs (AMD EPYC)."]}